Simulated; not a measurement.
{"formula": "TiS2", "space_group": "P-3m1", "property": "relaxed structure and ground state", "method": {"name": "BEEF-vdW", "program": "VASP 6.6.1", "in_general": "The crystal is relaxed with density functional theory in VASP, a plane-wave PAW code, using BEEF-vdW, a nonlocal van der Waals functional that was trained on molecules, solids and surfaces, with spin. DFT starts from a learned potential's guess (PET-MAD or PET-OMat) where that lies near the starting structure, and from the starting structure too where the guess goes far. A few collinear magnetic orders are tried wherever a moment survives, and the relaxation keeps the starting symmetry unless such an order lowers it. All this is at 0 K, for perfectly ordered crystals, without zero-point energy, spin–orbit coupling or a Hubbard U. VASP gives the energies, forces and stresses, and our own optimiser moves the atoms and the cell, with the stress corrected for the finite cutoff."}, "values": {"volume_Å3_per_atom": 21.18, "density_g_per_cm3": 2.93, "formation_energy_eV_per_atom": -1.299, "band_gap_eV": 0.09, "least_direct_gap_eV": 0.47, "magnetic_order": "none"}, "structure": {"cell": {"a": 3.435, "c": 6.217}, "sites": [["Ti", "1a", 0, 0, 0], ["S", "2d", "1/3", "2/3", 0.2272]], "relaxed_in": "BEEF-vdW", "starting_structure": "a measured one from the Crystallography Open Database", "before_relaxation": {"space_group": "P-3m1", "cell": {"a": 3.412, "c": 5.695}, "sites": [["Ti", "1a", 0, 0, 0], ["S", "2d", "1/3", "2/3", 0.25]]}}, "measured": ["Measured at an unlisted temperature: a = 3.412 Å and c = 5.695 Å (Ehrlich, Zeitschrift für anorganische und allgemeine Chemie 260, 1, 1949; COD 1537865). The relaxed volume is 10.6% larger. In the measured cell, the relaxed fractional coordinates put every atom within 0.13 Å of its measured place."], "notes_on_the_results": {"notes": ["Relaxed TiS₂: space group P-3m1, 3 atoms in the primitive cell, 21.18 Å³ per atom, 2.93 g/cm³", "Neighbours: Ti has 6 S at 2.43 Å [TiS₆ octahedron]. S has 3 Ti at 2.43 Å. The shortest Ti–Ti distance is 3.43 Å.", "The strongest bonds, judged by their lengths, form layers, and the shortest contact between those is S–S at 3.93 Å.", "Formation energy: −1.299 eV per atom, from hcp Ti (space group P6_3/mmc) and orthorhombic S₈ (space group Fddd).", "Magnetism: no moments. No lower state came from starting with parallel or opposed spins.", "Band gap (BEEF-vdW): 0.09 eV, indirect, from Γ to L. The least direct gap is 0.47 eV, at Γ."]}, "run_times": {"this_calculation": ["VASP, BEEF-vdW single point, 5 runs: from 13 s (3 atoms, 192 k-points, light settings) to 52 s (6 atoms, 96 k-points, spin-polarised, light settings) on 16 vCPUs, summing to 2.2 min.", "The learned potential PET-OMat, finite-difference Hessian to precondition DFT's relaxation, 2 runs (3 atoms): 7 s each on 4 vCPUs (Intel Xeon).", "VASP, BEEF-vdW relaxation, 2 runs (3 atoms): 51 s (196 k-points, 4 steps) and 64 s (375 k-points, 3 steps) on 16 vCPUs.", "VASP, BEEF-vdW single point with band energies (3 atoms, 375 k-points, bands at 260 k-points): 50 s on 16 vCPUs (AMD EPYC).", "Together these used 81 vCPU-minutes."]}}